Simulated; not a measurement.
{"step": "CoCp(CO)2* → Co(cyclo[CCHCHCHCH])(CO)2* + H*", "covered_by": "(Cp)*, 3 in the cell, or 1.9 a nm²", "abbreviations": {"Cp": "cyclopentadienyl, C5H5"}, "face": "CoSi(100)", "about": "Part of a network of reactions for the thermal atomic layer deposition of CoSi on itself. The slab was cut from the crystal at rev-vdW-DF2's lattice (a = 4.419 Å), and is 7.5 Å thick, with its lowest 50% of atoms held and Co and Si outermost. In rev-vdW-DF2 it had the lowest surface energy, by only 1 to 3%, of 29 endings of 6 low-index faces that aren't polar, each in its smallest cell, at chemical potentials midway between those of the film's equilibria with its two neighbouring solids. In rev-vdW-DF2's tests of this slab with Cl, CO and an adatom, a finer k-mesh than the energies' moved an energy of adsorption by up to 0.008 eV (0.5%), a wider cell (where the site was the same) by 0.005 eV (0.3%), and more held layers by 0.01 eV (0.7%), where the percentages are of those energies' mean size. The clean slab has no moment in rev-vdW-DF2, but r²SCAN+rVV10 has a magnetic state that is 20 meV an atom lower, which isn't used.", "method": "Plane-wave PAW DFT in our DFT code. rev-vdW-DF2 made the structures and vibrations, from starts that learned potentials proposed, and r²SCAN+rVV10, optB88-vdW and RPBE are single points on those structures. optB88-vdW is close kin to rev-vdW-DF2, so their agreement shows little. RPBE has no dispersion, so it binds large fragments too weakly, to the slab and to each other. A star marks what is adsorbed. Energies are electronic, with no zero-point energy unless they say so. PET-MAD ran with D3 dispersion. The slab is Co64Si64, with its lowest 64 atoms held, in a cell of 1.56 nm² by 25 Å, with a dipole correction. Its k-mesh is 2×2 shifted for structures and 2×2 shifted for energies, which are extrapolated from a Gaussian smearing of 0.2 eV. Each energy had a search for lower electronic states. rev-vdW-DF2's also tested for a magnet, and the other methods have spin only where it found one. In a bond or a structure the slab's atoms are marked (s) and the layer's (l), and z is from the slab's highest atom under the layer alone. Atoms count as bonded within 1.22 times the sum of their covalent radii plus 0.1 Å, and hollows of different stacking aren't told apart. Wavenumbers are with the slab held still, so by the reduced mass the stretch of a bond to one of its atoms is too low, by up to about half where that atom is much the lighter. The layer is held still too, so the stretch of a heavy atom's bond to one of its light atoms can be several times too low. The layer's copies are spectators, and whatever the equation names is added to them. Every structure has that same count, which stay whole on the slab but are arranged anew, and its energy is taken against the layer alone, as its own search arranged it, which needn't be the lowest way. What is added can squeeze the spectators into the rest of a small cell, which can cost more than on a wide face at this coverage. Only a metal atom that is added, bare or in a complex, may bond to spectators, and not if one of its ligands is their like. Any other bond to one counts as another species, and so as another step. Whether such a layer would form, or last at a process's temperature, isn't tested here. Each reactant and product is at its lowest found, in a cell of its own with the whole layer. But CoCp(CO)2* was sought by landing the free molecule, so a lower form may lie behind a barrier. A path may pass through such a form, and the values still count from the given one.", "the_layer_alone_in_rev-vdW-DF2": {"copies_by_their_bonds": {"C to 1 Co (×2); C to 1 Si": 3}}, "search": "The learned potential PET-MAD began 18 scans and 40 guesses with the bonds half made, tried tops in 112 further arrangements of the spectators, and refined the lowest. DFT tried 3 of its lowest paths, and a lower one may exist. Moves between sites, of the spectators too, are taken to be faster than the step.", "known_errors": ["Against 15 barriers of small molecules on Ru, Rh, Ir and NiAl, derived from measurements (three are those of functionals that match molecular beams, one of them RPBE), the mean absolute error was 0.41 eV (46% of the mean size) in rev-vdW-DF2, 0.50 (55%) in r²SCAN+rVV10, 0.35 (39%) in optB88-vdW and 0.16 (18%) in RPBE. On average rev-vdW-DF2 put the 7 from the gas 0.56 eV (77%) too low, the 5 splittings on the surface 0.29 eV (31%) too low and the 3 recombinations 0.28 eV (22%) too high. In rev-vdW-DF2, 29 differences between them of over 0.2 eV (0.87 on average) were 58% off, and 86% had the right sign. So rev-vdW-DF2 missed our pass mark (0.2 eV and 25%, with differences under 50% off and 85% right in sign). RPBE met it. Trends between faces are barely tested. No measured case had a halogen, a precursor or a large ligand, or was on Mo or a silicide.", "In all 26 whole reactions that were checked against tabulated enthalpies (of metal halides, carbonyls and RuO₄), all four methods put the way from the gaseous precursor to the film too far uphill, by a mean 1.6 to 1.9 eV a molecule (47% to 57% of the mean size). Their spread doesn't show this error, and how it's shared among the steps is unknown.", "That check is of clean faces. Among spectators only two values were checked, water's binding among O on Ru and CO's barrier to burning among O on Rh (with 0.44 of a layer, against the measured 0.5), and the mean absolute error was 0.18 eV (20% of the mean size) in rev-vdW-DF2, 0.33 (37%) in r²SCAN+rVV10, 0.18 (21%) in optB88-vdW and 0.27 (30%) in RPBE. These are too few for a pass.", "A lower arrangement may exist. A fragment that is no step's reactant has seldom had such a start.", "Of 161 random states and tops on covered faces, a search twice as long from another seed found one lower by over 0.1 eV for 29 (18%), by 1.12 eV at most, and only a higher one for 25. It found one for 1 of the 2 that had none.", "In 14 random cases with no spin in the narrower cells, VASP's r²SCAN+rVV10 gave the saddles' heights over their two ends within 0.008 eV of this program's on average (1.0% of their mean size), and 0.04 eV at worst."], "outcome": "The top is a saddle that was converged on DFT's forces, with a negative curvature along its mode. DFT relaxations from its two sides gave the structures before and after it. Those could stop at 0.05 eV/Å, so either may be a shelf and no true minimum.", "top_above_the_reactants_eV": {"covered": {"rev-vdW-DF2": 0.32, "r²SCAN+rVV10": 0.33, "optB88-vdW": 0.37, "RPBE": 0.47, "range": "0.15 eV, 40% of their mean size (0.05 eV without RPBE)"}, "clean": {"rev-vdW-DF2": 0.12, "r²SCAN+rVV10": 0.07, "optB88-vdW": 0.24, "RPBE": 0.34}}, "top_above_the_free_molecule_eV": {"covered": {"rev-vdW-DF2": -1.66, "r²SCAN+rVV10": -1.99, "optB88-vdW": -1.64, "RPBE": 0.41, "range": "2.40 eV, 168% of their mean size (0.35 eV without RPBE)", "signs": "differ, but only by RPBE's"}, "clean": {"rev-vdW-DF2": -2.1, "r²SCAN+rVV10": -2.43, "optB88-vdW": -2.03, "RPBE": -0.45}}, "rise_of_the_top_from_the_clean_face_eV": {"rev-vdW-DF2": 0.45, "r²SCAN+rVV10": 0.43, "optB88-vdW": 0.38, "RPBE": 0.86, "range": "0.48 eV, 91% of their mean size (0.07 eV without RPBE)", "signs": "agree"}, "entrance": "PET-MAD pressed the molecule through the layer onto the slab and lifted it off in several ways, and DFT relaxed only the highest point of the lowest one or two, with the height of its centre held and springs that keep its bonds from stretching far, which can raise it. A point whose layer then moved by over 0.8 Å is passed over, so the easiest way in may be lower. It lay 4.2 Å from the slab, and at -0.35 eV against the free molecule in rev-vdW-DF2. So no clear barrier over the gas was seen, but the potential may hide one further in.", "rates": {"about": "By transition-state theory, at kT/h over the highest in free energy of the top and the two sides, with no tunnelling, diffusion or count of equivalent paths. Where two fragments meet, a constant is per site, and is to be multiplied by both coverages. The adsorbate's atoms vibrate harmonically on a rigid slab, with imaginary modes and those under 50 cm⁻¹ raised to that, which understates the entropy of what is loosely bound. They leave out the layer's own vibrations and the entropy of its arrangements. The products apart have no energy here, so no rise to them is counted.", "°C": [200, 300, 400], "forward": {"rev-vdW-DF2_zero_point_change_to_the_top_eV": -0.15, "rev-vdW-DF2_prefactor_over_the_top_at_300_°C_per_s": "1.2e+13", "log10_rate_constant_per_s": {"rev-vdW-DF2": [11.2, 11.6, 11.9], "r²SCAN+rVV10": [11.1, 11.5, 11.8], "optB88-vdW": [10.7, 11.2, 11.5], "RPBE": [9.6, 10.2, 10.7], "range": [1.6, 1.4, 1.2], "range_without_RPBE": [0.5, 0.4, 0.4]}}, "from_the_gas": {"about": "Of an ideal gas that is trapped at every collision, and then either leaves or takes this step, on 15 sites a nm². It assumes a free way to where the path begins, which may be a ready hole in the layer, so the real chance may be orders of magnitude lower.", "collisions_per_site_and_s_at_10_Pa": [6000.0, 5500.0, 5000.0], "log10_chance_per_collision_if_the_way_in_is_free": {"rev-vdW-DF2": [0.0, 0.0, 0.0], "r²SCAN+rVV10": [0.0, 0.0, 0.0], "optB88-vdW": [0.0, 0.0, 0.0], "RPBE": [-9.8, -9.1, -8.6], "range": [9.8, 9.1, 8.6], "range_without_RPBE": [0.0, 0.0, 0.0]}}}, "in_rev-vdW-DF2": {"apart": {"CoCp(CO)2*": "Co to 1 Co and 1 Si; C to 1 Co and 1 Si; O to 1 Co; C to 1 Co", "H*": "H to 1 Co"}, "along_the_path": {"before": {"eV_against_the_top_on_the_structures_mesh": -0.17, "parting_C6–H7_Å": 1.1, "bonded": "Co to 1 Co and 1 Si; C to 1 Co"}, "top": {"eV_against_the_top_on_the_structures_mesh": 0.0, "parting_C6–H7_Å": 1.49, "bonded": "Co to 1 Co and 1 Si; C to 1 Co and 1 Si; H to 1 Co; C to 1 Co"}, "after": {"eV_against_the_top_on_the_structures_mesh": -0.34, "parting_C6–H7_Å": 2.27, "bonded": "Co to 1 Co and 1 Si; C to 1 Co and 1 Si; H to 1 Co and 1 Si; C to 1 Co"}}, "at_the_top": {"bonds_to_the_slab_Å": {"Co1–Si(s)": [2.31], "Co1–Co(s)": [2.61], "C6–Co(s)": [1.98], "C6–Si(s)": [2.41], "H7–Co(s)": [1.51], "C12–Co(s)": [1.81]}, "own_bonds_Å": {"Co1–C2": 2.11, "Co1–C4": 2.08, "C2–C4": 1.42, "Co1–C6": 2.18, "C4–C6": 1.47, "Co1–C8": 2.09, "C6–C8": 1.44, "Co1–C10": 2.08, "C2–C10": 1.42, "C8–C10": 1.44, "Co1–C12": 2.05, "C12–O13": 1.19, "Co1–C14": 1.73, "C14–O15": 1.16}, "bader_charge_e": -0.63, "bader_charges_e": {"Co1": 0.47, "C2": -0.08, "C4": -0.14, "C6": -0.24, "C8": -0.1, "C10": -0.09, "C12": 0.7, "O13": -1.13, "C14": 0.9, "O15": -1.15}, "work_function_eV": {"the_layer_alone": 4.33, "with_it": 4.13}, "wavenumbers_cm-1": "545i 64 81 91 106 125 162 181 215 226 239 339 368 373 375 430 469 475 502 515 568 576 601 794 811 822 837 867 894 988 1015 1048 1096 1163 1264 1321 1367 1402 1766 1892 1935 3100 3125 3136 3151", "to_the_nearest_spectators_Å": ["H9–H(l) 2.20", "C4–H(l) 2.29", "O13–H(l) 2.58"], "structure_Å": "Co1 0.00 0.00 2.07; C2 1.38 0.49 3.59; H3 1.29 1.36 4.23; C4 2.02 0.45 2.31; H5 2.46 1.30 1.81; C6 1.96 -0.90 1.74; H7 3.20 -1.63 1.38; C8 1.15 -1.63 2.68; H9 0.84 -2.67 2.56; C10 0.81 -0.79 3.81; H11 0.22 -1.09 4.67; C12 -0.70 1.91 1.83; O13 -1.00 2.64 2.73; C14 -1.52 -0.80 2.27; O15 -2.40 -1.51 2.50; Si(s) 0.48 -0.56 -0.13; Co(s) -0.51 1.60 0.06; Co(s) 2.65 -1.49 -0.02; H(l) 0.73 -4.85 2.72; H(l) 4.26 0.47 1.86; H(l) -2.39 4.77 2.31"}}, "doubts": ["Some of these results are doubtful; see the notes after them."], "notes_on_the_results": {"doubts": ["CoCp(CO)2* has a moment, but r²SCAN+rVV10 would make the whole slab a magnet. So that method ran without spin, and its energy includes rev-vdW-DF2's change with spin, of -0.00 eV.", "In rev-vdW-DF2 1 of 6 starts of CoCp(CO)2* didn't stay as they were. The lowest of those became CoCp(CO)* + CO*, 0.10 eV below the given state, which may be short-lived."]}, "run_times": ["a search for a fragment's layers with the learned potential PET-MAD (228 atoms): 5,561 s on 16 vCPUs (AMD EPYC).", "anneals by molecular dynamics, and relaxations with a learned potential, and not DFT (158 atoms): 165 s on one shared H100.", "relaxations with a learned potential, and not DFT (158 atoms): 2 s on one shared H100.", "rev-vdW-DF2 relaxation of a slab in our DFT code, 4 runs (158 atoms): 248 to 273 s each on 16 vCPUs (AMD EPYC).", "rev-vdW-DF2 single point on a slab in our DFT code, with a search for lower electronic states, 3 runs (158 to 173 atoms): 77 to 3,069 s each on 16 vCPUs (AMD EPYC, Intel Xeon).", "a search for a fragment's poses with the learned potential PET-MAD (143 atoms): 3,022 s on 16 vCPUs (AMD EPYC).", "a search for a step's saddles with the learned potential PET-MAD, 2 runs (143 to 173 atoms): 1,720 to 6,647 s each on 16 vCPUs (AMD EPYC).", "a search for a fragment's poses among spectators with the learned potential PET-MAD (173 atoms): 2,554 s on 16 vCPUs (AMD EPYC).", "rev-vdW-DF2 search for a saddle and its ends in our DFT code, with the learned potential PET-MAD choosing the steps (173 atoms): 2,552 s on 16 vCPUs (AMD EPYC).", "r²SCAN+rVV10 single point on a slab in our DFT code, with a search for lower electronic states, 2 runs (158 to 173 atoms): 296 to 348 s each on 16 vCPUs (AMD EPYC, Intel Xeon).", "optB88-vdW single point on a slab in our DFT code, with a search for lower electronic states, 2 runs (158 to 173 atoms): 69 to 70 s each on 16 vCPUs (AMD EPYC).", "RPBE single point on a slab in our DFT code, with a search for lower electronic states, 2 runs (158 to 173 atoms): 49 to 148 s each on 16 vCPUs (AMD EPYC, Intel Xeon).", "rev-vdW-DF2 force constants of an adsorbate by finite differences in our DFT code, 3 runs (173 atoms): 740 to 1,325 s each on 16 vCPUs (AMD EPYC, Intel Xeon)."]}